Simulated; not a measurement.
{"formula": "MgHg3Te4", "space_group": "P-43m", "property": "point defect", "of": {"defect": "Mg on Hg's site"}, "method": {"name": "HSE06 supercell at one k-point, with the atoms held where r²SCAN+rVV10 left them after a search in PBEsol, and corrected for its size", "program": "VASP 6.6.1, with our DFT code for the band gap and the permittivities, and pydefect 0.10.1 for the correction", "known_error": "This sort of defect wasn't checked systematically, but donors' levels deeper than 0.1 eV were 0.3 eV from measured ones on average, and anion vacancies' 0.5 eV."}, "notes": ["Charges from +2 to −2 were calculated, in a supercell of 48 atoms whose images lie 11.3 Å apart. There, at one mean-value k-point, away from Γ, VASP relaxed 16 defect structures with PBEsol, and then, with r²SCAN+rVV10, the best at each charge that the defect held. A relaxation stops, often at its first step in the second functional, once it is predicted to gain under 4 meV more in the first or 8 meV in the second, and that gain is counted. One that runs out of steps may have up to 50 meV left. The size correction (after Kumagai and Oba) uses a static permittivity of 16.8, from our DFT code's perturbation theory with r²SCAN. That functional gives this crystal a direct gap of only 0.40 eV, so the permittivity is a rough one, from a coarse k-mesh that avoids the points of high symmetry.", "An electron that might trap itself beside it wasn't sought. Only the nearest neighbours are listed, so longer bonds may be left out.", "The remaining notes are on the crystal's structure and ground state.", "The ground state's two gaps alone don't show whether spin–orbit coupling has inverted the bands.", "With spin–orbit coupling a gap in r²SCAN+rVV10 is usually too narrow, unless the bands are inverted, so it needn't be nearer the real one than the gap without."], "caution": "Some of these results are doubtful; see the notes after them.", "values": {"host_band_gap_eV": 0.77, "stable_charges": [0], "transition_levels": []}, "structure": {"cell": {"a": 6.504}, "sites": [["Mg", "1a", 0, 0, 0], ["Hg", "3c", 0, 0.5, 0.5], ["Te", "4e", 0.2473, 0.2473, 0.2473]], "relaxed_in": "r²SCAN+rVV10", "starting_structure": "a calculated one, made by putting other elements into a structure from the Materials Project or the Crystallography Open Database and relaxing it with the learned potential PET-OMat"}, "ground_state": {"method": "r²SCAN+rVV10", "program": "our DFT code", "energy_above_hull_meV_per_atom": 13, "magnetic_order": "none"}, "notes_on_the_results": {"notes": ["VASP then ran HSE06 on one of the defect's structures and on the perfect cell, with the atoms held. Those are the states that were stable in r²SCAN or might become so, and the hybrid hasn't tested any other charge. The valence-band top is the perfect cell's highest level, moved by r²SCAN's step from its k-point to the true top, and the gap of 0.8 eV is HSE06's by our DFT code. These values leave out spin–orbit coupling, which narrows the ground state's gap by 0.24 eV.", "The defect is neutral at every Fermi level, with no level found in the gap. No positive state was found to be stable in the gap. No negative state was found to be stable in the gap.", "Counting from the valence-band top, the study from r²SCAN+rVV10's energies, in the same gap, has no level in the gap.", "At a charge of 0, it has 4 Te at 2.80 Å, where Hg had 4 Te at 2.83 Å.", "Another form of this crystal is 1 meV per atom lower, so this one may be unstable to a distortion that this supercell can't hold.", "The remaining notes are on the crystal's structure and ground state.", "In r²SCAN+rVV10, a gap as narrow as this crystal's is often half the real one, or less."]}, "run_times": {"this_property": ["Our DFT code, r²SCAN single point, 2 runs (8 atoms): 5 s (32 k-points) and 10 s (128 k-points) on 4 vCPUs (Intel Xeon 6975P-C).", "Our DFT code, r²SCAN single point with band energies, 3 runs (8 atoms, 5×5×5 k-mesh): from 7 s (bands at 4 k-points) to 26 s (bands at 36 k-points) on 4 vCPUs, summing to 45 s.", "Our DFT code, HSE06 single point with band energies (8 atoms, 54 k-points, bands at 1 k-point): 41 s on 16 vCPUs (AMD EPYC).", "Our DFT code, r²SCAN DFPT permittivity and Born charges with their ground state (8 atoms, 32 k-points): 5.0 min on 4 vCPUs (Intel Xeon 6975P-C).", "Our DFT code, r²SCAN DFPT Γ-point phonons with their ground state (8 atoms, 32 k-points): 13 min on 4 vCPUs (Intel Xeon 6975P-C).", "pydefect, finite-size charge corrections, 13 runs: 2 to 3 s each on 4 vCPUs (AMD EPYC), summing to 34 s.", "Its runs, timed or not, include those on the perfect crystal, and the semilocal search for the defect's structures."]}}